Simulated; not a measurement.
{"formula": "NbFe8Al3", "space_group": "P3m1", "property": "electric field gradients and quadrupole couplings", "method": {"name": "r²SCAN", "program": "dft", "known_error": "In our tests on 74 crystals, none a known magnet or with a U, 83 quadrupole couplings lay typically 10% from the measured ones, but small ones can be far off, and in four salts with nearly degenerate d orbitals Fe's Mössbauer splittings were mostly 1.6 to 3 times too large."}, "notes": ["The gradients are for atoms at rest. Vzz is the tensor's principal value of largest size. A coupling is the size of eQVzz/h, for the isotope's tabulated quadrupole moment Q (Stone, IAEA, INDC(NDS)-0833, 2021). A site's number counts its element's sites in the structure's order.", "The gradients are those of the magnetic state, whose order, uneven filling of the orbitals or slight distortion can give a site a gradient or an asymmetry that the structure's symmetry forbids. Where it makes a site's atoms differ, the largest is given. An NQR line leaves out the hyperfine field of that order, which would split it.", "The remaining notes are on the crystal's structure and ground state.", "r²SCAN puts the magnetic metals Cr, Fe and Co too low in energy beside many of their compounds, so one that has been made can seem unstable, most of all where that element is among its competing phases.", "r²SCAN can give a metal moments that are too large, or that the real one lacks, and can choose the wrong order."], "caution": "Some of these results are doubtful; see the notes after them.", "structure": {"cell": {"a": 4.801, "c": 7.77}, "sites": [["Nb", "1a", 0, 0, 0], ["Fe", "1b", "1/3", "2/3", 0.065], ["Fe", "1b", "1/3", "2/3", 0.567], ["Fe", "3d", 0.165, 0.835, 0.3162], ["Fe", "3d", 0.5021, 0.4979, 0.8136], ["Al", "1a", 0, 0, 0.6222], ["Al", "1c", "2/3", "1/3", 0.1291], ["Al", "1c", "2/3", "1/3", 0.5045]], "relaxed_in": "r²SCAN", "starting_structure": "a calculated one from the Alexandria database"}, "values": {"sites": {"Nb": {"Vzz_1e21_V_per_m2": -1.1, "asymmetry": 0.0, "isotope": "93Nb", "quadrupole_coupling_size_MHz": 8.54, "highest_NQR_line_MHz": 1.42}, "Fe1": {"Vzz_1e21_V_per_m2": -8.8, "asymmetry": 0.0}, "Fe2": {"Vzz_1e21_V_per_m2": -9.47, "asymmetry": 0.0}, "Fe3": {"Vzz_1e21_V_per_m2": -7.96, "asymmetry": 0.49}, "Fe4": {"Vzz_1e21_V_per_m2": -7.44, "asymmetry": 0.03}, "Al1": {"Vzz_1e21_V_per_m2": -1.1, "asymmetry": 0.0, "Vzz_axis": "along c (towards a neighbouring Nb)", "isotope": "27Al", "quadrupole_coupling_size_MHz": 3.9, "highest_NQR_line_MHz": 1.17}, "Al2": {"Vzz_1e21_V_per_m2": 0.76, "asymmetry": 0.0, "Vzz_axis": "along c (towards a neighbouring Al)", "isotope": "27Al", "quadrupole_coupling_size_MHz": 2.7, "highest_NQR_line_MHz": 0.81}, "Al3": {"Vzz_1e21_V_per_m2": -0.13, "asymmetry": 0.0, "Vzz_axis": "along c (towards a neighbouring Al)", "isotope": "27Al", "quadrupole_coupling_size_MHz": 0.444, "highest_NQR_line_MHz": 0.133}}}, "ground_state": {"method": "r²SCAN", "program": "dft", "energy_above_hull_meV_per_atom": 125, "magnetic_order": "ferrimagnetic"}, "notes_on_the_results": {"notes": ["At Al3, a coarser mesh of k-points changes the gradient by 6%.", "By Löwdin's projections, Al1's p orbital along the axis of Vzz holds 0.94 electrons, and the two across it 0.84 each on average; Al2's p orbital along the axis of Vzz holds 0.83 electrons, and the two across it 0.91 each on average; Al3's p orbital along the axis of Vzz holds 0.85 electrons, and the two across it 0.85 each on average. These counts move charge from anions to cations, so they compare only between sites with like neighbours, and to about 0.03 electron. In our tests an imbalance of under 0.2 electron followed the gradient poorly.", "At Nb, Fe1, Fe2, Fe3 and Fe4, a coarser mesh of k-points may change the gradient by up to a quarter, or by 0.04 × 10²¹ V/m² where it is small."]}, "run_times": {"this_property": ["r²SCAN single point with electric field gradients, 2 runs (12 atoms, spin-polarised): 95 s (700 k-points) and 2.2 min (1,352 k-points) on 16 vCPUs (Intel Xeon).", "r²SCAN single point (12 atoms, 800 k-points, spin-polarised): 39 s on 16 vCPUs (AMD EPYC).", "Together these used 71 vCPU-minutes."]}}